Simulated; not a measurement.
{"formula": "VO", "space_group": "Fm-3m", "property": "relaxed structure and ground state", "method": {"name": "r²SCAN0", "program": "dft", "in_general": "The crystal is relaxed with density functional theory in a plane-wave PAW code, using r²SCAN0, a hybrid of r²SCAN with a quarter of exact exchange, with spin. DFT starts from a learned potential's guess (PET-MAD or PET-OMat) where that lies near the starting structure, and from the starting structure too where the guess goes far. A few collinear magnetic orders are tried wherever a moment survives, and the relaxation keeps the starting symmetry unless such an order lowers it. All this is at 0 K, for perfectly ordered crystals, without zero-point energy, spin–orbit coupling, a Hubbard U or long-range dispersion forces. Here r²SCAN relaxes each crystal first and searches its magnetic orders. r²SCAN0 then relaxes it again on a coarser k-mesh, and its energy is corrected to the usual mesh by the change that r²SCAN shows between the two. In HSE06, where we tested it, that leaves an error of about 2 meV per atom in an insulator, and up to 20 in a metal. Where both functionals give a crystal no moments and a gap of over 0.15 eV, and r²SCAN shows that the coarser mesh displaces its structure, that is corrected in the same way.", "caveats": ["Real VO has many of both its V and its O sites empty. This is the ideal structure, with none empty."]}, "structure": {"cell": {"a": 4.298}, "sites": [["V", "4a", 0, 0, 0], ["O", "4b", 0.5, 0.5, 0.5]], "relaxed_in": "r²SCAN0", "starting_structure": "a calculated one from the Materials Project", "before_relaxation": {"space_group": "Fm-3m", "cell": {"a": 4.419}, "sites": [["V", "4a", 0, 0, 0], ["O", "4b", 0.5, 0.5, 0.5]]}}, "values": {"volume_Å3_per_atom": 9.93, "density_g_per_cm3": 5.6, "formation_energy_eV_per_atom": -2.951, "band_gap_eV": 4.68, "least_direct_gap_eV": 5.1, "magnetic_order": "antiferromagnetic", "net_spin_moment_μB_per_formula_unit": 0.0, "largest_atomic_spin_moment_μB": 2.23}, "notes_on_the_results": {"notes": ["Relaxed VO: space group Fm-3m, 2 atoms in the primitive cell, 9.93 Å³ per atom, 5.60 g/cm³", "Neighbours: V has 6 O at 2.15 Å [VO₆ octahedron]. O has 6 V at 2.15 Å. The shortest V–V distance is 3.04 Å.", "Formation energy: −2.951 eV per atom, from bcc V (space group Im-3m, ferromagnetic in the lowest state that our search found in r²SCAN0, unlike the real metal) and O₂ molecules.", "Magnetism: antiferromagnetic, with no net moment. Spins are opposed in half of the V–V pairs at 3.04 Å and in 2/3 at 4.30 Å. The spins form (110) layers 1.5 Å apart, two up and two down. The pairs that O bridges at over 140° are V–O–V at 4.30 Å (180°), 2/3 opposed. The moments within atomic spheres, whose radii are about 0.4 of each atom's shortest bond and so grow with it, are V ±2.23 μB. r²SCAN searched the magnetic orders from nine collinear starts, and its best with opposed spins was then relaxed in r²SCAN0, as were parallel spins. In r²SCAN0 it lies 288 meV per V below them. In r²SCAN itself, the best order with opposed spins lies 455 meV per V below parallel spins.", "This order strains the crystal by up to 2.8% and shifts atoms by up to 0.09 Å, which is averaged out in the structure above.", "r²SCAN had relaxed the crystal to 9.72 Å³ per atom.", "Band gap (r²SCAN0): 4.68 eV, indirect. The least direct gap is 5.10 eV. That is in the zone of the magnetic cell, which is 4 times as large as the crystal's primitive cell and folds its bands. On this structure r²SCAN's gap is 1.46 eV, and its least direct gap is 1.86 eV."]}, "run_times": {"this_calculation": ["The learned potential PET-OMat, first guess at the structure, which DFT may not use (2 atoms): 6 s on 4 vCPUs (AMD EPYC).", "r²SCAN single point, 19 runs: from 1 s (2 atoms, 10×10×10 k-mesh, light settings) to 36 s (8 atoms, 432 k-points, spin-polarised) on 4 vCPUs (Intel Xeon), summing to 2.6 min.", "r²SCAN relaxation, 8 runs (spin-polarised): from 3 s (4 atoms, 196 k-points, 2 steps) to 44 s (2 atoms, 21×21×21 k-mesh, 5 steps) on 4 vCPUs (Intel Xeon), summing to 2.1 min.", "r²SCAN relaxation, 3 runs (8 atoms, spin-polarised): from 9 s (432 k-points, 3 steps) to 21 s (120 k-points, 7 steps) on 16 vCPUs (AMD EPYC), summing to 41 s.", "r²SCAN0 single point, 4 runs (spin-polarised): from 9 s (2 atoms, 432 k-points) to 36 s (8 atoms, 108 k-points) on 16 vCPUs, summing to 81 s.", "PBEsol+U single point, 2 runs (spin-polarised): 1 s (2 atoms, 5×5×5 k-mesh) and 5 s (8 atoms, 32 k-points) on 4 vCPUs (Intel Xeon).", "r²SCAN0 relaxation, 2 runs (spin-polarised): 56 s (2 atoms, 432 k-points, 3 steps) and 2.3 min (8 atoms, 108 k-points, 5 steps) on 16 vCPUs.", "r²SCAN single point with band energies (8 atoms, 490 k-points, bands at 151 k-points, spin-polarised): 19 s on 16 vCPUs (AMD EPYC).", "r²SCAN single point with band energies (8 atoms, 490 k-points, bands at 51 k-points, spin-polarised): 23 s on 4 vCPUs (Intel Xeon).", "r²SCAN0 single point with band energies (8 atoms, 108 k-points, bands at 6 k-points, spin-polarised): 46 s on 16 vCPUs (Intel Xeon).", "Together these used 2.0 vCPU-hours."]}}